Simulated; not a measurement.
{"formula": "HgCl", "space_group": "I4/mmm", "property": "the optical frequencies, with the atoms that move in each", "method": {"name": "lattice dynamics at Γ, starting from the crystal as relaxed in PBEsol", "program": "our DFT code", "run_in": "PBEsol", "as_run": ["Our DFT code calculated the vibrations at Γ by perturbation theory in PBEsol, for the relaxed crystal."], "in_general": "The harmonic frequencies at the zone centre of the primitive cell are calculated in the ground state's own method and magnetic order, for a metal or an insulator. They leave out the longitudinal shift, anharmonicity and the rest of the zone, so they can't show that a crystal is stable. Against 15 or more crystals' measurements, r²SCAN's and HSE06's highest frequency was typically 2 or 3% off, more if soft. Our DFT code gives the force constants, or VASP the forces on displaced atoms, from which our own scripts take them. The scripts impose the crystal's symmetry and the acoustic sum rule, and find the modes."}, "notes": ["Our DFT code calculated the vibrations at Γ by perturbation theory in PBEsol, for the relaxed crystal."], "structure": {"cell": {"a": 4.447, "c": 10.934}, "sites": [["Hg", "4e", 0, 0, 0.117], ["Cl", "4e", 0, 0, 0.3387]], "relaxed_in": "PBEsol", "starting_structure": "a measured one from the Crystallography Open Database"}, "values": {"lowest_optical_vibration_at_Γ_in_cm⁻¹": 37, "highest_vibration_at_Γ_without_the_longitudinal_shift_in_cm⁻¹": 270}, "notes_on_the_results": {"notes": ["Optical vibrations at Γ in cm⁻¹, each with the element that has the largest share of its kinetic energy: 37 (×2, 98% Hg), 60 (×2, 85% Cl), 130 (×2, 98% Cl), 157 (70% Hg), 234 (85% Cl), 270 (70% Cl). In a polar crystal these are the transverse frequencies.", "Each element's frequency in cm⁻¹, if one of its atoms moved in every primitive cell, all in step, with the other atoms held, as a root mean square over sites and directions: Hg 93 and Cl 155. The root mean square of all the frequencies at Γ, with the three acoustic ones as zero, is 128 cm⁻¹."]}, "run_times": {"this_calculation": ["Our DFT code, PBEsol DFPT Γ-point phonons with their ground state (4 atoms, 75 k-points): 20 s on 4 vCPUs (Intel Xeon)."]}}